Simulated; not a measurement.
{"material": "amorphous Al₃₂Ta₇Te₆₁ oxide", "nominal_atomic_percent": {"Al": 11.13, "O": 65.22, "Ta": 2.43, "Te": 21.22}, "how_its_cells_were_made": "The learned potential PET-MAD-S 1.6 cooled 6 melts of about 102 atoms (starting temperature 3200 to 4000 K) at 70 to 89 K/ps, with its pressure corrected to DFT's, to 45% of their starting temperature, and then to 300 K in a few ps. VASP, in r²SCAN+rVV10 without spin, then relaxed each glass's atoms and volume at 0 K. Springs kept the hot anions from pairing. So fast a quench leaves more disorder than a real glass has, and the composition may really crystallise or unmix.", "cell": "Number 3 of 6. One cell's values scatter about the glass's.", "atoms_in_the_cell": {"Al": 11, "O": 66, "Ta": 3, "Te": 21}, "structure": {"method": "A learned potential's quench, last relaxed in r²SCAN+rVV10 by our DFT code.", "cubic_cell_side_angstrom": 11.415, "positions_angstrom": {"Al": [[0.53, 7.45, 5.46], [0.69, 0.55, 2.07], [4.22, 2.82, 5.48], [2.73, 7.25, 3.6], [9.82, 8.38, 8.87], [8.0, 5.07, 2.14], [9.7, 4.74, 5.03], [9.12, 3.83, 11.24], [0.42, 7.87, 10.66], [7.79, 10.82, 8.12], [0.62, 3.35, 11.23]], "O": [[0.26, 11.16, 7.57], [0.24, 4.31, 9.59], [3.89, 5.94, 3.89], [7.43, 10.79, 6.22], [5.53, 6.13, 7.26], [1.27, 4.52, 2.48], [11.2, 3.72, 4.64], [6.59, 8.31, 2.9], [7.78, 3.94, 0.86], [8.45, 11.12, 9.84], [8.37, 6.62, 1.35], [9.34, 9.76, 7.79], [7.0, 1.27, 3.53], [2.35, 1.37, 7.68], [2.28, 7.19, 5.72], [2.53, 6.73, 1.84], [9.19, 0.81, 7.34], [5.49, 3.95, 4.99], [8.21, 5.82, 5.31], [9.1, 3.51, 6.23], [9.37, 1.23, 4.74], [11.28, 8.78, 6.36], [0.91, 7.59, 3.71], [1.88, 10.88, 9.58], [6.7, 9.42, 8.6], [8.26, 10.25, 3.76], [10.92, 6.94, 9.38], [9.29, 2.17, 10.65], [6.95, 8.21, 5.65], [8.97, 4.89, 9.8], [3.47, 8.85, 3.79], [0.75, 10.97, 0.53], [4.21, 3.64, 7.28], [3.72, 1.95, 0.72], [1.01, 2.03, 9.99], [5.18, 0.12, 1.93], [10.65, 4.19, 0.67], [9.7, 8.05, 3.21], [9.47, 4.71, 3.2], [8.17, 0.22, 1.09], [10.6, 11.22, 2.69], [6.38, 8.29, 0.08], [8.65, 8.29, 10.17], [4.14, 10.82, 7.84], [2.14, 10.68, 5.65], [0.4, 3.23, 7.23], [6.72, 0.88, 8.28], [6.43, 5.17, 2.89], [9.54, 2.26, 2.34], [4.9, 1.37, 6.29], [2.23, 8.83, 7.88], [0.73, 1.87, 3.43], [10.69, 6.21, 5.57], [4.21, 5.91, 0.06], [11.16, 9.3, 9.83], [2.05, 4.38, 11.36], [4.55, 7.79, 9.49], [2.44, 3.06, 5.36], [11.26, 8.06, 0.87], [2.07, 7.48, 10.49], [0.52, 2.15, 1.15], [2.96, 6.03, 8.03], [2.1, 11.05, 2.76], [4.23, 1.94, 3.81], [5.15, 0.15, 10.44], [8.97, 7.17, 7.69]], "Ta": [[2.23, 10.77, 7.67], [11.11, 3.4, 2.56], [8.94, 0.56, 2.87]], "Te": [[3.91, 0.15, 0.39], [0.78, 2.24, 5.39], [3.53, 7.66, 7.16], [7.75, 1.08, 10.85], [4.88, 1.16, 8.17], [3.76, 7.72, 11.25], [1.74, 3.02, 8.53], [6.87, 7.88, 9.63], [10.33, 5.24, 8.6], [3.31, 10.7, 4.11], [8.85, 7.5, 5.79], [8.19, 1.86, 6.07], [10.38, 10.53, 6.38], [5.69, 5.74, 4.5], [5.56, 1.97, 2.51], [10.95, 6.98, 2.37], [6.69, 9.87, 4.72], [4.63, 5.04, 8.43], [2.99, 4.87, 1.48], [7.84, 8.43, 1.53], [0.11, 11.23, 10.24]]}}, "density": {"method": "The volume that VASP's r²SCAN+rVV10 gave after the learned potential's quench.", "known_error": "It was 4% from the measured density (root mean square) in 45 oxide glasses and dense films.", "g_per_cm3": 5.11}, "thermal_conductivity": {"method": "Calculated by the harmonic theory of Allen and Feldman, in r²SCAN+rVV10 without spin, by our plane-wave PAW DFT code. That relaxed the cell's atoms again at its volume, to 0.003 eV/Å, and found its force constants by perturbation theory, at 500 eV and Γ. They were interpolated to 4×4×4 wavevectors, with the long-ranged forces of the Born charges. A mode's diffusivity sums its couplings to the others by the heat flux, and we gave that sum's delta function a Gaussian's standard deviation of 1.1 meV, which is four spacings of the lower half of the modes. The modes have Bose–Einstein statistics, and the structure is frozen at every temperature. Anharmonicity, the long free paths of sound waves, any electrons' heat and a film's interfaces are left out.", "known_error": "It usually reads low, and it failed its check on films. For about 55 bulk oxide glasses at room temperature, it gave a median 0.8 of the measured value, and 0.65 to 1.1 for eight in ten. About a quarter of those were measured as diffusivities, which we multiplied by our own heat capacities. For 19 oxide and nitride films the median was 0.8 too, but that range was 0.5 to 1.6, and it predicted the changes between one laboratory's films no better than assuming none. In–Zn and In–Ga–Zn oxides read 0.45 to 0.75, and no oxide of Hf or Zr could be checked. Other temperatures are nearly unchecked, and the cold values can be much lower still, as Si₃N₄'s was at 100 K.", "at_300_k_w_per_m_k": 0.556, "along_x_y_and_z_at_300_k_w_per_m_k": [0.494, 0.565, 0.609], "by_temperature_w_per_m_k": {"100 K": 0.306, "150 K": 0.401, "200 K": 0.468, "250 K": 0.519, "300 K": 0.556, "400 K": 0.605, "500 K": 0.634, "600 K": 0.651}}, "dielectric_response": {"method": "Perturbation theory in r²SCAN+rVV10 by our DFT code, on a shifted 2×2×2 mesh, with the ions' part from the harmonic modes at Γ. One soft mode can dominate that part in a cell.", "known_error": "These weren't themselves checked against measurements. In 356 oxide cells both constants were a median 2% above those of a method in VASP, whose static constant erred by about 25% against measured oxides. That one was 1.6 to 1.8 times too high for five of nine films with much La or Zr, and only 0.4 to 0.6 of the four highest measured constants, those of Nb₂O₅, SrTa₂O₆, LaLuO₃ and a bismuth borate.", "electronic_dielectric_constant": 3.85, "static_dielectric_constant": 14.6, "mean_born_charges_e": {"Al": 3.19, "O": -2.06, "Ta": 6.33, "Te": 3.89}}, "run_times": ["r²SCAN+rVV10 relaxation, perturbation theory with a field and Allen–Feldman sums in our DFT code (101 atoms): 762 s on 16 vCPUs (AMD EPYC)."]}